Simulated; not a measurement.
{"formula": "Sr2C2I", "space_group": "P-1", "property": "orbital make-up of the electronic states", "method": {"name": "r²SCAN+rVV10, with Löwdin's projections of the states", "program": "our DFT code", "known_error": "In our tests on 61 crystals, our DFT code and VASP agreed within 0.05 eV on a centre and 1 point on a share nine times in ten, but another choice of orbitals often changes a share by 10 to 60% of itself, and typically moves a centre by 0.1 eV, or by 0.3 for an early metal's d and 0.7 for a metal's p."}, "notes": ["Our DFT code projects the states on free atoms' orbitals, made orthogonal by Löwdin's method, and our own script averages over energy, so counts and shares are approximate.", "A shell's centre is the mean energy of the middle 80% of its filled states, over all its element's atoms, and its marks are the means around their 10% and 90% points. Its count includes its share of the bonds, so a formally empty shell has one too.", "Energies are from the Fermi level, and states are counted down to −17 eV. A shell may have gaps between its marks, so its centre is a mean and needn't be a level. Weight in a distant band can pull a mark far out, and the centre too.", "Densities of states are of both spins, and are converged to about 5%, except beside narrow peaks and in dips. Those at the Fermi level are averaged over about 0.1 eV, so beside a steep edge they take in its tail.", "The rest of the states lies in shells that aren't named, such as most elements' outer s, or in no orbital, as between the atoms. Most metals' empty p shells aren't projected on, so their neighbours' counts and shares take in part of that weight.", "The empty d shell of Sr is projected on for the shares, and not for the counts.", "The d shell of Sr is wide enough to take in part of the neighbours' states, so its weight at the Fermi level can be too high.", "These states are calculated without spin–orbit coupling, which would split I 5p."], "values": {"filled_shells": {"C 2p": {"electrons_per_atom": 3.4, "centre_eV": -4.72, "lower_mark_eV": null, "upper_mark_eV": -2.5}, "I 5p": {"electrons_per_atom": 5.7, "centre_eV": -5.47, "lower_mark_eV": -6.2, "upper_mark_eV": -4.6}}, "states_at_the_fermi_level_per_eV_per_atom": 0.24, "mean_states_per_eV_per_atom_in_ranges_from_the_fermi_level": {"−1.5 to 0 eV": 0.13, "−0.3 to 0 eV": 0.28, "0 to 0.3 eV": 0.24, "0 to 1.5 eV": 0.4}, "shares_at_the_fermi_level_percent": {"Sr 4d": 61, "C 2p": 34, "I 5p": 2, "the rest": 4}, "states_at_the_fermi_level_per_eV_per_atom_of_its_element": {"Sr 4d": 0.36, "C 2p": 0.2, "I 5p": 0.023}}, "structure": {"cell": {"a": 4.413, "b": 7.677, "c": 7.975, "alpha": 78.83, "beta": 76.02, "gamma": 87.79}, "sites": [["Sr", "2i", 0.0261, 0.3458, 0.3234], ["Sr", "2i", 0.3291, 0.1183, 0.7071], ["C", "2i", 0.1282, 0.9791, 0.4491], ["C", "2i", 0.4113, 0.4364, 0.499], ["I", "2i", 0.2894, 0.7354, 0.0077]], "relaxed_in": "r²SCAN+rVV10", "starting_structure": "a calculated one from the Open Quantum Materials Database"}, "ground_state": {"method": "r²SCAN+rVV10", "program": "our DFT code", "energy_above_hull_meV_per_atom": 32, "magnetic_order": "none"}, "notes_on_the_results": {"notes": ["Part of C 2p lies far down, among the s bands, which pull its lower mark down to −9.2 eV, so that isn't given as a value.", "Within 1.5 eV of the Fermi level the density of states, per eV and atom and averaged over about 0.1 eV, is highest (0.75) at +1.20 eV. Unaveraged, it is under 0.002, as in a gap or a very light band, from about −3.32 to −0.92 eV.", "The remaining notes are on the crystal's structure and ground state.", "The crystal lies 32 meV per atom above another structure of this formula, one from our own calculations in space group C2/m."]}, "run_times": {"this_property": ["Our DFT code, r²SCAN+rVV10 single point with density of states, 2 runs (10 atoms, 200 k-points, 1,215-point k-mesh for the density of states): 38 to 45 s each on 16 vCPUs (AMD EPYC).", "Of these, the runs added for the analysis of the shells (methods run: r²SCAN+rVV10) used 10 vCPU-minutes.", "Of these, the runs added for the analysis of the Fermi level (methods run: r²SCAN+rVV10) used 12 vCPU-minutes.", "A calculation may also rest on runs that weren't added for it."]}}